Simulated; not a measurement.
{"series": "The ions of RuO2(OH)ₙ, in the gas", "what_changes": "the number of OH ligands, n", "about": "These values are gathered from the members' own records, and the series may have further members that aren't given here. A pair of members is compared in the methods that have both. The methods disagree on it if two put it in opposite orders, each by more than any stated margin, and it's otherwise too close to tell if one is within that margin. Signs are counted likewise. A percentage is null where the mean size is within the margin. Agreement between methods doesn't show that they're right.", "quantities": [{"quantity": "the vertical ionisation energy, in eV", "methods_and_checks": ["Single points in PySCF, in a triple-zeta basis with diffuse functions (quadruple zeta for CCSD(T)), on ωB97X-D3(BJ) structures, with a shared spin–orbit shift and, unless the value is vertical, zero-point energy. A member may never have been made. The check that follows covers only the members that are marked as within it. On 24 measured vertical ionisation energies of transition metals' compounds (d⁰ and d¹⁰ halides and oxides, metallocenes and two carbonyls), ωB97M-V is off by a mean of 0.22 eV (2.3%), which passes the limit of 5% that was set beforehand, as do its trends."], "members": [{"member": "RuO2", "note": "It's within the check. ωB97M-V is 0.46 eV from CCSD(T) for this value, so the main value is unsure.", "ωB97M-V": 10.41, "PBE0-D3(BJ)": 10.18, "r²SCAN-D4": 9.78, "B2GP-PLYP-D3(BJ)": 9.78, "CCSD(T)": 9.96}, {"member": "RuO2(OH)", "note": "The double hybrid lies 1.00 eV outside the other functionals' range for this value. Either side may be wrong, as where one determinant describes a species badly. In the reference determinant of B2GP-PLYP-D3(BJ), RuO2(OH)⁺ at the neutral's structure is a mixture of spins (⟨S²⟩ is 2.33, against 2.00 for a pure triplet), which makes B2GP-PLYP-D3(BJ) less sure.", "ωB97M-V": 10.5, "PBE0-D3(BJ)": 10.29, "r²SCAN-D4": 10.02, "B2GP-PLYP-D3(BJ)": 11.5, "CCSD(T)": 10.27}, {"member": "RuO2(OH)2", "note": "ωB97M-V is 0.39 eV from CCSD(T) for this value, so the main value is unsure. The double hybrid lies 0.77 eV outside the other functionals' range for this value. Either side may be wrong, as where one determinant describes a species badly. Its own record has more doubts.", "ωB97M-V": 10.68, "PBE0-D3(BJ)": 10.38, "r²SCAN-D4": 9.94, "B2GP-PLYP-D3(BJ)": 11.45, "CCSD(T)": 10.28}], "agreement": {"margin": 0.05, "all methods": {"on_each_member's_sign": {"agree": 3, "disagree": 0}, "on_each_pair's_order": {"agree": 2, "disagree": 1}}, "PBE0-D3(BJ) against ωB97M-V": {"on_each_member's_sign": {"agree": 3, "disagree": 0}, "on_each_pair's_order": {"agree": 3, "disagree": 0}, "mean_difference": -0.247, "mean_absolute_difference_as_percent_of_the_mean_size": 2.3, "mean_absolute_difference_in_changes_between_members_as_percent_of_their_mean_size": 33.3}, "r²SCAN-D4 against ωB97M-V": {"on_each_member's_sign": {"agree": 3, "disagree": 0}, "on_each_pair's_order": {"agree": 2, "disagree": 1}, "mean_difference": -0.617, "mean_absolute_difference_as_percent_of_the_mean_size": 5.9, "mean_absolute_difference_in_changes_between_members_as_percent_of_their_mean_size": 96.3}, "B2GP-PLYP-D3(BJ) against ωB97M-V": {"on_each_member's_sign": {"agree": 3, "disagree": 0}, "on_each_pair's_order": {"agree": 2, "disagree": 0, "too_close_to_tell": 1}, "mean_difference": 0.38, "mean_absolute_difference_as_percent_of_the_mean_size": 7.6, "mean_absolute_difference_in_changes_between_members_as_percent_of_their_mean_size": 603.7}, "CCSD(T) against ωB97M-V": {"on_each_member's_sign": {"agree": 3, "disagree": 0}, "on_each_pair's_order": {"agree": 2, "disagree": 0, "too_close_to_tell": 1}, "mean_difference": -0.36, "mean_absolute_difference_as_percent_of_the_mean_size": 3.4, "mean_absolute_difference_in_changes_between_members_as_percent_of_their_mean_size": 81.5}}}, {"quantity": "the adiabatic ionisation energy, in eV", "methods_and_checks": ["Single points in PySCF, in a triple-zeta basis with diffuse functions (quadruple zeta for CCSD(T)), on ωB97X-D3(BJ) structures, with a shared spin–orbit shift and, unless the value is vertical, zero-point energy. A member may never have been made. Each ion has the lowest form that any start reached. Other isomers weren't searched for, and may lie lower. The check that follows covers only the members that are marked as within it. On 23 measured adiabatic ionisation energies of transition metals' compounds (small oxides, carbonyls, Cp compounds and three monofluorides), ωB97M-V is off by a mean of 0.22 eV (2.9%), which passes the limit of 5% that was set beforehand, as do its trends."], "members": [{"member": "RuO2", "note": "In B2GP-PLYP-D3(BJ) the adiabatic ionisation energy is above the vertical one, by up to 0.32 eV in electronic energy, which a method's own lowest structures and states couldn't give. These are single points on ωB97X-D3(BJ)'s, so at least one of the two values is poor there.", "ωB97M-V": 10.07, "PBE0-D3(BJ)": 9.89, "r²SCAN-D4": 9.55, "B2GP-PLYP-D3(BJ)": 10.09, "CCSD(T)": 9.83}, {"member": "RuO2(OH)", "ωB97M-V": 10.14, "PBE0-D3(BJ)": 10.08, "r²SCAN-D4": 9.86, "B2GP-PLYP-D3(BJ)": 9.62, "CCSD(T)": 9.84}, {"member": "RuO2(OH)2", "note": "In the reference determinant of B2GP-PLYP-D3(BJ), RuO2(OH)2⁺ is a mixture of spins (⟨S²⟩ is 1.16, against 0.75 for a pure doublet), which makes B2GP-PLYP-D3(BJ) less sure.", "ωB97M-V": 10.28, "PBE0-D3(BJ)": 9.97, "r²SCAN-D4": 9.66, "B2GP-PLYP-D3(BJ)": 10.8, "CCSD(T)": 10.16}], "agreement": {"margin": 0.05, "all methods": {"on_each_member's_sign": {"agree": 3, "disagree": 0}, "on_each_pair's_order": {"agree": 1, "disagree": 2}}, "PBE0-D3(BJ) against ωB97M-V": {"on_each_member's_sign": {"agree": 3, "disagree": 0}, "on_each_pair's_order": {"agree": 2, "disagree": 1}, "mean_difference": -0.183, "mean_absolute_difference_as_percent_of_the_mean_size": 1.8, "mean_absolute_difference_in_changes_between_members_as_percent_of_their_mean_size": 119.0}, "r²SCAN-D4 against ωB97M-V": {"on_each_member's_sign": {"agree": 3, "disagree": 0}, "on_each_pair's_order": {"agree": 2, "disagree": 1}, "mean_difference": -0.473, "mean_absolute_difference_as_percent_of_the_mean_size": 4.7, "mean_absolute_difference_in_changes_between_members_as_percent_of_their_mean_size": 161.9}, "B2GP-PLYP-D3(BJ) against ωB97M-V": {"on_each_member's_sign": {"agree": 3, "disagree": 0}, "on_each_pair's_order": {"agree": 2, "disagree": 1}, "mean_difference": 0.00667, "mean_absolute_difference_as_percent_of_the_mean_size": 3.5, "mean_absolute_difference_in_changes_between_members_as_percent_of_their_mean_size": 495.2}, "CCSD(T) against ωB97M-V": {"on_each_member's_sign": {"agree": 3, "disagree": 0}, "on_each_pair's_order": {"agree": 2, "disagree": 0, "too_close_to_tell": 1}, "mean_difference": -0.22, "mean_absolute_difference_as_percent_of_the_mean_size": 2.2, "mean_absolute_difference_in_changes_between_members_as_percent_of_their_mean_size": 85.7}}}, {"quantity": "the adiabatic electron affinity, in eV", "methods_and_checks": ["Single points in PySCF, in a triple-zeta basis with diffuse functions (quadruple zeta for CCSD(T)), on ωB97X-D3(BJ) structures, with a shared spin–orbit shift and, unless the value is vertical, zero-point energy. A member may never have been made. Each ion has the lowest form that any start reached. Other isomers weren't searched for, and may lie lower. The check that follows covers only the members that are marked as within it. On 36 measured adiabatic electron affinities of transition metals' compounds (mostly oxides and carbonyls, with only two halides), ωB97M-V is off by a mean of 0.20 eV (9.8%), which passes the limit of 12% that was set beforehand, as do its trends."], "members": [{"member": "RuO2", "ωB97M-V": 2.26, "PBE0-D3(BJ)": 2.28, "r²SCAN-D4": 2.37, "B2GP-PLYP-D3(BJ)": 2.12, "CCSD(T)": 2.27}, {"member": "RuO2(OH)", "ωB97M-V": 2.93, "PBE0-D3(BJ)": 2.72, "r²SCAN-D4": 2.53, "B2GP-PLYP-D3(BJ)": 2.66, "CCSD(T)": 2.84}, {"member": "RuO2(OH)2", "ωB97M-V": 2.71, "PBE0-D3(BJ)": 2.54, "r²SCAN-D4": 2.32, "B2GP-PLYP-D3(BJ)": 2.18, "CCSD(T)": 2.42}], "agreement": {"margin": 0.05, "all methods": {"on_each_member's_sign": {"agree": 3, "disagree": 0}, "on_each_pair's_order": {"agree": 2, "disagree": 0, "too_close_to_tell": 1}}, "PBE0-D3(BJ) against ωB97M-V": {"on_each_member's_sign": {"agree": 3, "disagree": 0}, "on_each_pair's_order": {"agree": 3, "disagree": 0}, "mean_difference": -0.12, "mean_absolute_difference_as_percent_of_the_mean_size": 5.1, "mean_absolute_difference_in_changes_between_members_as_percent_of_their_mean_size": 34.3}, "r²SCAN-D4 against ωB97M-V": {"on_each_member's_sign": {"agree": 3, "disagree": 0}, "on_each_pair's_order": {"agree": 2, "disagree": 0, "too_close_to_tell": 1}, "mean_difference": -0.227, "mean_absolute_difference_as_percent_of_the_mean_size": 11.4, "mean_absolute_difference_in_changes_between_members_as_percent_of_their_mean_size": 76.1}, "B2GP-PLYP-D3(BJ) against ωB97M-V": {"on_each_member's_sign": {"agree": 3, "disagree": 0}, "on_each_pair's_order": {"agree": 3, "disagree": 0}, "mean_difference": -0.313, "mean_absolute_difference_as_percent_of_the_mean_size": 11.9, "mean_absolute_difference_in_changes_between_members_as_percent_of_their_mean_size": 58.2}, "CCSD(T) against ωB97M-V": {"on_each_member's_sign": {"agree": 3, "disagree": 0}, "on_each_pair's_order": {"agree": 3, "disagree": 0}, "mean_difference": -0.123, "mean_absolute_difference_as_percent_of_the_mean_size": 4.9, "mean_absolute_difference_in_changes_between_members_as_percent_of_their_mean_size": 44.8}}}, {"quantity": "the peak of the total cross section for ionisation by electrons, in Å²", "methods_and_checks": ["The binary-encounter-Bethe (BEB) model, on PySCF's Hartree–Fock orbitals with its threshold moved to DFT's ionisation energy, or on G₀W₀'s levels from ωB97X-D3(BJ). Both have core potentials beyond Ne. On 1 measured peak cross section of a transition metal's compound, BEB on Hartree–Fock's levels is off by 0.30 Å² (2.0%), but that is too few to judge."], "members": [{"member": "RuO2", "BEB on Hartree–Fock's levels": 7.18, "BEB on G₀W₀'s levels": 8.67}, {"member": "RuO2(OH)", "BEB on Hartree–Fock's levels": 8.1, "BEB on G₀W₀'s levels": 9.95}, {"member": "RuO2(OH)2", "BEB on Hartree–Fock's levels": 9.61, "BEB on G₀W₀'s levels": 11.8}], "agreement": {"BEB on G₀W₀'s levels against BEB on Hartree–Fock's levels": {"on_each_member's_sign": {"agree": 3, "disagree": 0}, "on_each_pair's_order": {"agree": 3, "disagree": 0}, "mean_difference": 1.84, "mean_absolute_difference_as_percent_of_the_mean_size": 22.2, "mean_absolute_difference_in_changes_between_members_as_percent_of_their_mean_size": 28.8}}}, {"quantity": "the mean static electronic polarisability, in Å³", "methods_and_checks": ["ωB97M-V without its VV10 term, in PySCF, with all electrons in x2c-TZVPPall and diffuse functions. The polarisability is the electronic part alone, from the dipole in small static fields. The check that follows covers only the members that are marked as within it. On 16 measured polarisabilities (of hydrides, halides, three metallocenes and OsO4), ωB97M-V is off by a mean of 0.31 Å³ (3.6%), which passes the limit of 6% that was set beforehand, as do its trends."], "members": [{"member": "RuO2", "note": "It's within the check.", "ωB97M-V": 5.69}, {"member": "RuO2(OH)", "ωB97M-V": 6.96}, {"member": "RuO2(OH)2", "ωB97M-V": 7.94}]}]}